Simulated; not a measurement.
{"formula": "TiOBr", "space_group": "Pmmn", "property": "the gap in a hybrid made for molecules, with unscreened exchange at long range", "method": {"name": "a long-range corrected hybrid, starting from the crystal as relaxed in r²SCAN+U+rVV10 (U = 1.4 eV on Ti)", "program": "dft", "settings": {"hybrid": "LC-wPBE"}, "run_in": "LC-ωPBE", "as_run": ["The DFT code calculated the crystal as relaxed in r²SCAN+U+rVV10, with no atom moved and in its magnetic order, in LC-ωPBE, which has no exact exchange at short range and 100% at long range, on PBE."], "in_general": "CAM-B3LYP (Yanai et al., 2004) and LC-ωPBE (Vydrov and Scuseria, 2006) lack a crystal's screening. Spin–orbit coupling and zero-point motion are left out. Allowing for those, in our tests CAM-B3LYP's gaps were 1 to 3 eV too wide in semiconductors and main-group oxides, and LC-ωPBE's 4 to 5, reaching 5 and 7 with partly filled d shells. CAM-B3LYP was within about 1 eV in alkali halides and alkaline-earth fluorides. The DFT code gives the levels and the moments. Our own scripts find the band edges, taking levels between the k-mesh's points from a like hybrid of shorter range."}, "structure": {"origin_choice": 2, "cell": {"a": 3.522, "b": 3.777, "c": 8.505}, "sites": [["Ti", "2a", 0.25, 0.25, 0.1106], ["O", "2b", 0.25, 0.75, 0.0495], ["Br", "2b", 0.25, 0.75, 0.6706]], "relaxed_in": "r²SCAN+U+rVV10 (U = 1.4 eV on Ti)", "starting_structure": "a measured one from the Crystallography Open Database"}, "values": {"band_gap_by_LC-ωPBE_in_eV": 8.16}, "notes_on_the_results": {"notes": ["The DFT code calculated the crystal as relaxed in r²SCAN+U+rVV10, with no atom moved and in its magnetic order, in LC-ωPBE, which has no exact exchange at short range and 100% at long range, on PBE.", "Band gap (LC-ωPBE): 8.16 eV, indirect. The least direct gap is 8.28 eV. That is in the zone of the magnetic cell, which is twice as large as the crystal's primitive cell and folds its bands. r²SCAN+U+rVV10's own gap is 1.30 eV, and its least direct gap is 1.41 eV.", "Moments in LC-ωPBE: Ti 0.69 (0.68 before) μB, with a net moment of 0.00 μB per formula unit."]}, "run_times": {"this_calculation": ["LC-ωPBE single point (12 atoms, 36 k-points, spin-polarised): 2.4 min on 16 vCPUs (Intel Xeon).", "The DFT code, double-range-separated hybrid single point with band energies (12 atoms, 36 k-points, bands at 5 k-points, spin-polarised): 5.0 min on 16 vCPUs (AMD EPYC).", "Together these used 2.0 vCPU-hours."]}}